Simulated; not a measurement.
{"formula": "Ca9CdO10", "space_group": "C2/m", "property": "point defect", "of": {"defect": "Ca on Cd's site"}, "method": {"name": "r²SCAN supercell at one k-point, searched from several starting structures in PBEsol, corrected for its size, and set against HSE06's band edges", "program": "VASP 6.6.1, with our DFT code for the band edges and the permittivity, and pydefect 0.10.1 for the correction"}, "notes": ["O₂ is taken as no richer than at 1000 K and 1 bar, and all else is at 0 K.", "An electron that might trap itself beside it wasn't sought. This Ca has its usual valence at a charge of 0, so at −2 the last electrons may be trapped on the host's atoms beside it. Only the nearest neighbours are listed, so longer bonds may be left out. HSE06 often makes so wide a gap too narrow, by a few tenths of an eV or, in the widest, by over 2 eV, so levels may lie further from one edge or both than is given, and one just inside the true gap may be missed. The edges' error also passes into the formation energies of charged states, and of those with a shallow or localised carrier.", "The remaining notes are on the crystal's structure and ground state.", "The gap in r²SCAN is typically 20 to 30% too narrow, by our tests."], "caution": "Some of these results are doubtful; see the notes after them.", "values": {"host_band_gap_eV": 5.09, "stable_charges": [0], "further_charges_may_be_stable": true, "transition_levels": [], "formation_energy_with_fermi_level_at_valence_band_top_eV": {"0": 0.0}, "formation_energy_with_fermi_level_in_mid_gap_eV": 0.0, "growth_for_these_energies": {"favours_the_defect": "most", "chemical_potentials_from_elements_at_0_K_eV": {"Ca": -3.82, "Cd": 0.0}, "in_equilibrium_with": ["solid Ca₁₀CdO₁₁ (structure by analogy)", "solid Ca₅CdO₆ from OQMD"]}}, "structure": {"cell": {"a": 5.859, "b": 16.909, "c": 5.859, "beta": 109.48}, "sites": [["Ca", "2a", 0, 0, 0], ["Ca", "4g", 0, 0.2006, 0], ["Ca", "4g", 0, 0.4008, 0], ["Ca", "4h", 0, 0.0994, 0.5], ["Ca", "4h", 0, 0.301, 0.5], ["Cd", "2d", 0, 0.5, 0.5], ["O", "4i", 0.2477, 0, 0.7522], ["O", "8j", 0.2481, 0.1006, 0.248], ["O", "8j", 0.2501, 0.1998, 0.75]], "relaxed_in": "r²SCAN", "starting_structure": "a guess, made by putting other elements into another crystal's structure, and relaxing or resizing it with learned potentials"}, "ground_state": {"method": "r²SCAN", "program": "our DFT code", "energy_above_hull_meV_per_atom": 0, "magnetic_order": "none"}, "notes_on_the_results": {"notes": ["Charges from +2 to −2 were calculated, in a supercell of 60 atoms whose images lie 9.6 Å apart. There, at one mean-value k-point, away from Γ, VASP relaxed 18 defect structures with PBEsol, and then, with r²SCAN, the best at each charge that the defect held. A relaxation stops, often at its first step in the second functional, once it is predicted to gain under 4 meV more in the first or 8 meV in the second, and that gain is counted. One that runs out of steps may have up to 50 meV left. The size correction (after Kumagai and Oba) uses a static permittivity of 14.3.", "Aligned by the mean electrostatic potential, HSE06's valence-band top lies 0.70 eV below r²SCAN's, and its conduction-band bottom 0.22 eV above r²SCAN's, whose gap is 4.17 eV with the supercell's settings. Unless it is said below, a deep level stays put while those edges move, so its depth changes by that edge's shift.", "At a charge of 0, it has 6 O at 2.40 Å, where Cd had 6 O at 2.41 Å. At a charge of −2, it has 6 O at 2.38 to 2.41 Å, where Cd had 6 O at 2.41 Å. At a charge of +1 the defect has the localised hole. 75% of its orbital is on one O. The O's 6 bonds to Ca, of 2.39 Å, lengthen by 0.11 Å.", "The following capture's numbers are only for information, and aren't settled, since the energy of one of its two charges isn't. At a charge of −2 the defect can capture a hole from the valence-band top, which frees 4.86 eV. The atoms then move, by 1.8 amu^½ Å in mass-weighted distance, and give 0.90 eV to phonons, so the emission peaks at 3.96 eV. Of that relaxation, 0.21 eV is the correction for the cell's size, mostly for the ions' polarisation beyond it. The motion and its forces are only those within the cell. By the forces that set off that motion, the phonons' mean energy is 56 meV, and so the Huang–Rhys factor is 16. That makes the band 0.53 eV wide at half its height in the cold, and 0.59 eV at 300 K. The two states' parabolas cross 4.3 eV up, which is the classical barrier to capture without light. Any error in HSE06's gap passes into these energies. This capture is at the level (−1/−2), 4.86 eV above the valence-band top and 0.23 eV below the conduction-band bottom. That isn't among the levels above, since the state at a charge of −1 misses being stable by 0.12 eV where it comes nearest. In that state, with one unpaired electron and 38% of the atoms' spin on one Cd, it has 6 O at 2.38 Å, where Cd had 6 O at 2.41 Å.", "At a charge of −2, but for the move of the conduction-band bottom to HSE06's, electrons are bound hardly more deeply than in the perfect crystal, if at all, and may lie on the host. So that charge isn't counted. A hole traps itself beside it by 0.23 eV, and in the perfect crystal by 0.51 eV, so the defect hardly binds it, and the energy and levels at a charge of +1 aren't counted. Whether a charge more negative than 0 is stable isn't known, since that turns on an energy that this method can't give.", "These numbers aren't settled, and are only for information. With the Fermi level at the valence-band top, the formation energy came out at 1.42 eV at a charge of +2, −0.23 eV at +1, 5.11 eV at −1 and 9.96 eV at −2. A localised carrier's energy is from an orbital of the distorted cell without it, and moves with its band edge from r²SCAN to HSE06. Counted from the valence-band top, the runs put the level (+1/0) at 0.23 eV and the level (0/−2) at 4.98 eV."], "on_the_method": {"known_error": "This sort of defect wasn't checked systematically, but donors' levels deeper than 0.1 eV were 0.4 eV from measured ones on average, and anion vacancies' 0.6 eV; formation energies were 0.5 eV off for Schottky and Frenkel pairs, nearly all in halides, and a like calculation of neutral oxygen vacancies was 0.8 eV off."}}, "run_times": {"this_property": ["Our DFT code, r²SCAN single point (20 atoms, 40 k-points): 22 s on 4 vCPUs (Intel Xeon).", "Our DFT code, HSE06 single point with band energies (20 atoms, 24 k-points, bands at 4 k-points): 3.2 min on 16 vCPUs (Intel Xeon).", "Our DFT code, r²SCAN single point with band energies (20 atoms, 75 k-points, bands at 4 k-points): 43 s on 4 vCPUs (Intel Xeon).", "Our DFT code, r²SCAN DFPT Γ-point phonons, permittivity and Born charges with their ground state (20 atoms, 40 k-points, further k-points of its own for the field's response): 29 s on 16 vCPUs (AMD EPYC).", "pydefect, finite-size charge corrections, 21 runs: 2 to 5 s each on 4 vCPUs (AMD EPYC), summing to 70 s.", "Its runs, timed or not, include those on the perfect crystal, and any on an element, but not those behind its hull of competing phases."]}}